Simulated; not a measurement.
{"formula": "Nb2CrSi2", "space_group": "P4/mbm", "property": "relaxed structure and formation energy", "method": {"name": "r²SCAN", "program": "dft", "known_error": "On magnetic metals in our tests, it missed measured formation enthalpies by 0.08 eV per atom and volumes by 2% on average. Its competing phases and elements may have used any of our builds. Put on one zero, their energies agreed within 0.13 meV per atom in nine of ten, but about one magnetic run in fifty ended in another state."}, "notes": ["A learned potential took the relaxation's first steps, and DFT finished it. No distortion of lower symmetry was looked for, except any that an order of spins or orbitals brings, so the crystal may be unstable against one.", "The hull is built from a list of measured and predicted phases of these elements, in the same method. Most of those were relaxed by a learned potential and then loosely by DFT, which in a few left the potential's cell as it was.", "In our tests the cohesive energies of 22 transition metals missed by 0.4 eV per atom on average, and a compound carries its elements' errors in proportion.", "The states at the Fermi level are averaged over about 0.1 eV.", "The formation energy is relative to bcc Nb, antiferromagnetic bcc Cr and diamond Si.", "Our list of phases has no other structure of this formula, so none was compared.", "r²SCAN puts the magnetic metals Cr, Fe and Co too low in energy beside many of their compounds, so one that has been made can seem unstable, most of all where that element is among its competing phases. In our tests, the formation energies of CoSb, Co₂P, Zr₂Co, HfCo₂, FeGe, FeSi and Cr₃Si lay about 0.1 to 0.2 eV per atom above measured ones, but those of Pt's alloys with Cr or Fe (CrPt₃, FePt, FePt₃ and Fe₃Pt) lay about as far below.", "r²SCAN can give a metal moments that are too large, or that the real one lacks, and can choose the wrong order."], "values": {"formation_energy_eV_per_atom": -0.545, "energy_above_hull_meV_per_atom": 21, "cohesive_energy_eV_per_atom": 5.68, "band_gap_eV": 0.0, "states_at_fermi_level_per_eV_per_atom": 0.43, "unenhanced_sommerfeld_coefficient_mJ_per_K2_per_mol_of_atoms": 1.02, "density_g_per_cm3": 6.47, "volume_Å3_per_atom": 15.09, "magnetic_order": "ferromagnetic", "kind_of_order_is_decided_in_this_method": true, "net_moment_μB_per_formula_unit": 2.4, "dimensions_of_bonding": 3, "is_polar": false, "nearest_neighbours_Å": {"Si–Si": 2.38, "Cr–Si": 2.55, "Nb–Si": 2.56}, "neighbours": {"Nb": "6 Si (2 at 2.56 and 4 at 2.66 Å), 4 Cr at 3.00 Å and 5 Nb (1 at 3.15 and 4 at 3.41 Å)", "Cr": "4 Si at 2.55 Å and 8 Nb at 3.00 Å [distorted cuboctahedron]", "Si": "1 Si at 2.38 Å, 2 Cr at 2.55 Å and 6 Nb (2 at 2.56 and 4 at 2.66 Å)"}, "shortest_distances_of_other_pairs_Å": {"Cr–Cr": 3.57}, "lowest_mixture_of_other_formulas": [{"formula": "Nb5Si3", "space_group": "I4/mcm", "share_of_atoms": 0.436, "formation_energy_eV_per_atom": -0.738, "structure_is_from": "the Materials Project"}, {"formula": "Nb2Cr4Si5", "space_group": "Ibam", "share_of_atoms": 0.4, "formation_energy_eV_per_atom": -0.41, "structure_is_from": "the Materials Project"}, {"formula": "NbCrSi", "space_group": "Pnma", "share_of_atoms": 0.164, "formation_energy_eV_per_atom": -0.492, "structure_is_from": "our own calculations"}], "energy_above_that_mixture_meV_per_atom": 21}, "structure": {"cell": {"a": 6.498, "c": 3.575}, "sites": [["Nb", "4g", 0.1715, 0.6715, 0], ["Cr", "2b", 0, 0, 0.5], ["Si", "4h", 0.3705, 0.8705, 0.5]], "relaxed_in": "r²SCAN", "before_relaxation": {"source": "a calculated one from the Alexandria database", "space_group": "P4/mbm", "cell": {"a": 6.48, "c": 3.602}, "sites": [["Nb", "4g", 0.1717, 0.6717, 0], ["Cr", "2b", 0, 0, 0.5], ["Si", "4h", 0.369, 0.869, 0.5]]}}, "run_times": {"relaxation_and_ground_state": ["The learned potential PET-OMat, first guess at the structure, which DFT may not use (10 atoms): 13 s on 4 vCPUs (AMD EPYC).", "r²SCAN single point, 10 runs: from 8 s (10 atoms, 216 k-points, light settings) to 41 s (10 atoms, 576 k-points, spin-polarised) on 4 vCPUs (Intel Xeon), summing to 3.5 min.", "r²SCAN single point, 6 runs (spin-polarised): from 13 s (20 atoms, 108 k-points, light settings) to 24 s (20 atoms, 288 k-points) on 16 vCPUs, summing to 98 s.", "r²SCAN relaxation, 2 runs (spin-polarised): 8 s (10 atoms, 252 k-points, 6 steps) and 32 s (20 atoms, 112 k-points, 5 steps) on 16 vCPUs.", "r²SCAN single point with band energies (10 atoms, 576 k-points, bands at 158 k-points, spin-polarised): 10 s on 16 vCPUs (AMD EPYC).", "Together these used 54 vCPU-minutes."]}}